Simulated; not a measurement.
{"formula": "CuZrTiO5", "space_group": "P2_12_12_1", "property": "piezoelectric response", "method": {"name": "r²SCAN, from the Berry phases and stresses of strained cells, the Born charges and the vibrations at Γ, at 0 K, with those charges from Berry phases, and with the electronic permittivity in HSE06, in its magnetic order", "program": "dft", "known_error": "In our tests of r²SCAN on three crystals like wurtzite, d₃₃ was 2 to 20% from the measured one, and a soft crystal's coefficients, or those whose electrons' and atoms' parts largely cancel, can be much further off; none of those tests was on a magnet."}, "notes": ["Perturbation theory here doesn't take r²SCAN with spin, so the electronic permittivity, on which k² and g rest in part, is HSE06's. In our tests HSE06's electronic permittivity was 5% below the measured one in MnO, and 7 to 25% below PBEsol+U's in four oxides.", "The coefficients are the independent ones of one domain, in Voigt's notation, with x along a and y in the plane of a and b. e is for a held strain, and d for a free crystal. Both change sign in the inverted crystal.", "The remaining notes are on the crystal's structure and ground state.", "r²SCAN can choose the wrong magnetic order, or give one to a crystal that really has none."], "caution": "The crystal's structure or ground state is in some doubt; see the notes after the results.", "values": {"largest_longitudinal_e_C_per_m2": 0.05, "largest_longitudinal_d_pC_per_N": 0.8, "largest_shear_d_pC_per_N": 5.3, "size_of_hydrostatic_d_pC_per_N": 0.0, "largest_longitudinal_g_mV_m_per_N": 4.0, "largest_thickness_coupling_k2_percent": 0.0, "largest_shear_thickness_coupling_k2_percent": 0.1, "largest_clamped_film_e31f_C_per_m2": 0.22, "largest_harvesting_figure_GPa": 0.23, "e_C_per_m2": {"e14": 0.22, "e25": -0.09, "e36": 0.0}, "d_pC_per_N": {"d14": 5.3, "d25": -1.3, "d36": 0.0}, "elastic_constants_GPa": {"C11": 294, "C12": 141, "C13": 99.5, "C22": 253, "C23": 98.7, "C33": 215, "C44": 42.3, "C55": 64.1, "C66": 100}}, "structure": {"cell": {"a": 3.591, "b": 6.725, "c": 14.679}, "sites": [["Cu", "4a", 0.0011, 0.0911, 0.2544], ["Zr", "4a", 0.0859, 0.1691, 0.9037], ["Ti", "4a", 0.1048, 0.6509, 0.9249], ["O", "4a", 0.0803, 0.3363, 0.1899], ["O", "4a", 0.0904, 0.3835, 0.016], ["O", "4a", 0.1047, 0.8488, 0.0376], ["O", "4a", 0.1152, 0.447, 0.8401], ["O", "4a", 0.1188, 0.8714, 0.851]], "relaxed_in": "r²SCAN", "starting_structure": "a measured one from the Crystallography Open Database"}, "ground_state": {"method": "r²SCAN", "program": "dft", "energy_above_hull_meV_per_atom": 28, "magnetic_order": "antiferromagnetic"}, "notes_on_the_results": {"notes": ["The longitudinal e is largest in size along (x, y, z) = (0.58, 0.58, 0.58), at +0.05 C/m². Of that, 0.00 comes from the electrons with the atoms held, and +0.05 from the atoms' shifts, to which the vibration at 109 cm⁻¹ (51% Cu and 36% Zr, by kinetic energy) gives +0.15.", "A plate's most nearly longitudinal thickness vibration has a coupling k² of under 0.1%, however the plate is cut. A shear thickness vibration's k² is up to 0.1%, with the normal along (x, y, z) = (0.58, 0.00, 0.82). Its motion is along (x, y, z) = (0.00, 1.00, 0.00), with an e of 0.11 C/m² in size and a stiffness at zero field of 61.6 GPa. The static permittivity along that normal is 17.9.", "In a film that its substrate holds in the plane, the transverse coefficient e₃₁,f, which is the charge on its faces for a stretch in the plane, is up to 0.22 C/m² in size, with the film's normal along a. With that normal, e₃₁,f is −0.22 C/m² for a stretch along (x, y, z) = (0.00, 0.71, −0.71), against +0.22 for one across that. Of the −0.22, −0.01 comes from the electrons with the atoms held, and −0.21 from the atoms' shifts, to which the vibration at 109 cm⁻¹ (51% Cu and 36% Zr, by kinetic energy) gives −0.39. The harvesting figure e₃₁,f²/ε is up to 0.23 GPa, with the normal along a, where the film's relative permittivity is 24.4.", "In size, the largest longitudinal d is 0.8 pC/N, along (x, y, z) = (0.58, 0.58, 0.58). The largest voltage coefficient g of a plate with electrodes on its faces, which is d over the free crystal's permittivity, both along its normal, is 4.0 mV m/N, along (x, y, z) = (0.54, 0.54, 0.64). The largest shear coefficient of any cut is 5.3 pC/N in size, with the field along a, and the shear in the plane normal to the field. The crystal isn't polar, so an equal pressure on all sides gives no polarisation.", "For comparison, the crystal was relaxed again and calculated wholly in PBEsol, with a U of 7 eV on Cu. Its volume there is 0.9% smaller. Its gap on the k-mesh is then 1.89 eV. That gives a largest longitudinal e of 0.01 C/m² and d of 0.2 pC/N. That relaxation, and any run in PBEsol with phonons or Berry phases, count in this record's times, but not in its values.", "The remaining notes are on the crystal's structure and ground state.", "Without a U, the gap in r²SCAN of a compound with moments on an open d shell can be several times too narrow."]}, "run_times": {"this_property": ["r²SCAN finite-difference Γ-point phonons with their ground state (32 atoms, 40 k-points, spin-polarised): 25 min on 16 vCPUs (AMD EPYC).", "r²SCAN single point with Berry-phase polarisation, 56 runs (32 atoms, spin-polarised): from 44 s (80 k-points) to 1.7 min (135 k-points) on 16 vCPUs (AMD EPYC), summing to 58 min.", "HSE06 single point (32 atoms, 12 k-points, spin-polarised): 95 s on 16 vCPUs (AMD EPYC).", "HSE06 DFPT permittivity and Born charges with their ground state (32 atoms, 12 k-points, further k-points of its own for the field's response, spin-polarised): 9.6 min on 32 vCPUs (AMD EPYC).", "PBEsol+U single point, 2 runs (32 atoms, 30 k-points, spin-polarised): 41 to 61 s each on 4 vCPUs (AMD EPYC).", "PBEsol+U single point (32 atoms, 112 k-points, spin-polarised): 51 s on 16 vCPUs (AMD EPYC).", "PBEsol+U search for the lowest filling of the orbitals (32 atoms, 8 k-points, spin-polarised, light settings): 45 s on 4 vCPUs (AMD EPYC).", "PBEsol+U relaxation (32 atoms, 30 k-points, spin-polarised, 6 steps): 39 s on 16 vCPUs (AMD EPYC).", "PBEsol+U single point with band energies, 3 runs (32 atoms, 112 k-points, spin-polarised): from 56 s (bands at 30 k-points) to 81 s (bands at 55 k-points) on 16 vCPUs (AMD EPYC), summing to 3.5 min.", "PBEsol+U DFPT Γ-point phonons, permittivity and Born charges with their ground state (32 atoms, 40 k-points, further k-points of its own for the field's response, spin-polarised): 7.2 min on 16 vCPUs (AMD EPYC).", "PBEsol+U single point with Berry-phase polarisation, 7 runs (32 atoms, 56 k-points, spin-polarised): 39 to 54 s each on 16 vCPUs (AMD EPYC), summing to 5.2 min.", "Together these used 33 vCPU-hours."]}}